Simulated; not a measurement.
{"formula": "BaLaAgTe2Se", "space_group": "Cmcm", "property": "band gap", "method": {"name": "HSE06, without phonons or spin–orbit coupling, but for the values that name the coupling", "program": "dft", "known_error": "In our tests on 80 compounds of Cu or Ag, HSE06 missed the measured gap by 0.35 eV on average, and was usually too narrow."}, "notes": ["HSE06's band edges were sought on its k-mesh, at points where the ground state's bands lie at or near their edges, and where its own levels pointed to a narrower gap. So a place that symmetry doesn't fix is usually taken from those bands, and is only rough.", "The change that spin–orbit coupling makes to the gap is from HSE06 made self-consistent with it.", "Coordinates of k are in the reciprocal axes of the conventional cell."], "values": {"band_gap_eV": 1.66, "gap_type": "indirect", "valence_top_at": "Γ", "conduction_bottom_at": "zone-boundary point k = (0, 1, 0)", "least_direct_gap_eV": 2.09, "least_direct_gap_at": "near k = (0, 0.59, 0)", "band_gap_with_spin_orbit_eV": 1.44, "least_direct_gap_with_spin_orbit_eV": 1.95}, "structure": {"cell": {"a": 4.563, "b": 14.907, "c": 11.25}, "sites": [["Ag", "4c", 0, 0.4738, 0.25], ["Ba", "4c", 0, 0.7347, 0.25], ["La", "4a", 0, 0, 0], ["Te", "8f", 0, 0.3538, 0.0596], ["Se", "4c", 0, 0.0745, 0.25]], "relaxed_in": "r²SCAN+rVV10", "starting_structure": "a calculated one from the Open Quantum Materials Database"}, "ground_state": {"method": "r²SCAN+rVV10", "program": "dft", "energy_above_hull_meV_per_atom": 0, "band_gap_eV": 1.36, "band_gap_with_spin_orbit_eV": 1.18, "magnetic_order": "none"}, "run_times": {"this_property": ["HSE06 single point with band energies, 2 runs (12 atoms): 20 s (12 k-points, bands at 1 k-point) and 47 s (48 k-points, bands at 2 k-points) on 16 vCPUs (AMD EPYC).", "HSE06+SOC single point with band energies (12 atoms, 12 k-points, bands at 1 k-point): 83 s on 32 vCPUs (AMD EPYC).", "Together these used 62 vCPU-minutes."]}}